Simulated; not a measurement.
{"formula": "YCrAl11", "space_group": "C2/m", "property": "orbital make-up of the electronic states", "method": {"name": "r²SCAN, with Löwdin's projections of the states", "program": "our DFT code", "known_error": "In our tests on 61 crystals, our DFT code and VASP agreed within 0.05 eV on a centre and 1 point on a share nine times in ten, but another choice of orbitals often changes a share by 10 to 60% of itself, and typically moves a centre by 0.1 eV, or by 0.3 for an early metal's d and 0.7 for a metal's p."}, "notes": ["Our DFT code projects the states on free atoms' orbitals, made orthogonal by Löwdin's method, and our own script averages over energy, so counts and shares are approximate.", "A shell's centre is the mean energy of the middle 80% of its filled states, over all its element's atoms, and its marks are the means around their 10% and 90% points. Its count includes its share of the bonds, so a formally empty shell has one too.", "Energies are from the Fermi level, and states are counted down to −17 eV. A shell may have gaps between its marks, so its centre is a mean and needn't be a level. Weight in a distant band can pull a mark far out, and the centre too.", "Densities of states are of both spins, and are converged to about 5%, except beside narrow peaks and in dips. Those at the Fermi level are averaged over about 0.1 eV, so beside a steep edge they take in its tail.", "The rest of the states lies in shells that aren't named, such as most elements' outer s, or in no orbital, as between the atoms. Most metals' empty p shells aren't projected on, so their neighbours' counts and shares take in part of that weight.", "The d shell of Y is wide enough to take in part of the neighbours' states, so its weight in the filled states and at the Fermi level can be too high.", "The remaining notes are on the crystal's structure and ground state.", "r²SCAN puts the magnetic metals Cr, Fe and Co too low in energy beside many of their compounds, so one that has been made can seem unstable, most of all where that element is among its competing phases.", "r²SCAN can give a metal moments that are too large, or that the real one lacks, and can choose the wrong order."], "values": {"filled_shells": {"Y 4d": {"electrons_per_atom": 2.2, "centre_eV": -2.56, "lower_mark_eV": -6.3, "upper_mark_eV": -0.4}, "Cr 3d": {"electrons_per_atom": 5.5, "centre_eV": -1.92, "lower_mark_eV": -4.2, "upper_mark_eV": -0.5}, "Al 3p": {"electrons_per_atom": 2.1, "centre_eV": -4.25, "lower_mark_eV": -8.6, "upper_mark_eV": -1.0}}, "states_at_the_fermi_level_per_eV_per_atom": 0.39, "mean_states_per_eV_per_atom_in_ranges_from_the_fermi_level": {"−1.5 to 0 eV": 0.44, "−0.3 to 0 eV": 0.42, "0 to 0.3 eV": 0.41, "0 to 1.5 eV": 0.49}, "shares_at_the_fermi_level_percent": {"Al 3p": 44, "Cr 3d": 19, "Y 4d": 12, "the rest": 25}, "states_at_the_fermi_level_per_eV_per_atom_of_its_element": {"Y 4d": 0.61, "Cr 3d": 0.94, "Al 3p": 0.2}}, "structure": {"cell": {"a": 5.204, "b": 12.764, "c": 7.03, "beta": 111.35}, "sites": [["Y", "2a", 0, 0, 0], ["Cr", "2d", 0, 0.5, 0.5], ["Al", "2c", 0, 0, 0.5], ["Al", "4e", 0.25, 0.25, 0], ["Al", "8j", 0.1065, 0.392, 0.2234], ["Al", "8j", 0.194, 0.1731, 0.3603]], "relaxed_in": "r²SCAN", "starting_structure": "a calculated one from the Alexandria database"}, "ground_state": {"method": "r²SCAN", "program": "our DFT code", "energy_above_hull_meV_per_atom": 48, "magnetic_order": "antiferromagnetic"}, "notes_on_the_results": {"notes": ["Within 1.5 eV of the Fermi level the density of states, per eV and atom and averaged over about 0.1 eV, is highest (0.57) at +1.35 eV. Within 1.5 eV of the Fermi level it is lowest (0.36) at −0.65 eV."]}, "run_times": {"this_property": ["Our DFT code, r²SCAN single point with density of states (26 atoms, 144 k-points, 840-point k-mesh for the density of states, spin-polarised): 96 s on 16 vCPUs (AMD EPYC)."]}}